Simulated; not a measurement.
{"formula": "Ge7Si25", "space_group": "P1", "property": "surface energy and band edges", "of": {"face": "(-2 1 2)", "terminations": ["Ge5Si11, with Ge2Si14 at 0.79 Å beneath it as cut", "Ge2Si14, with Ge5Si11 at 0.79 Å beneath it as cut"]}, "method": {"name": "r²SCAN on a slab, with HSE06 for the band edges that are marked so", "program": "dft", "known_error": "In our tests on ten faces, ionisation energies were on average 0.4 eV off in HSE06 and 0.8 in r²SCAN, and up to 1.1 and 1.7 too low (MgO), and seven faces' affinities 0.3 and 0.4 eV off on average, and up to 0.9 and 1.2; the surface energy is untested."}, "notes": ["The band edges given are the crystal's own.", "Broken Ge–Si and Si–Si bonds may be left dangling, and a face that rebonds can have a far lower energy and other band edges.", "The surface stress is rough: in our test on one face of a metal, it went from 0.8 to 1.9 N/m with the mesh and the thickness.", "The cut breaks 4.3 Si–Si (2.36 to 2.37 Å) and 3.4 Ge–Si (2.38 to 2.40 Å) bonds per nm², for the two new faces together.", "The slab's two sides differ, so its energy and stress are their means, and any pair of numbers is in the order of the terminations.", "The slab is bare and stoichiometric. A learned potential (PET-OMat) chose its cut and starting positions, from which r²SCAN relaxed it, with its middle held. A reconstruction may have been missed."], "caution": "Some of these results are doubtful; see the notes after them.", "values": {"mean_surface_energy_J_per_m2": 1.55, "ionisation_energy_eV": [5.11, 5.03], "electron_affinity_eV": [4.38, 4.3], "ionisation_energy_hse06_eV": [5.28, 5.21], "electron_affinity_hse06_eV": [4.2, 4.13], "work_function_eV": [4.93, 4.84], "mean_tensile_surface_stress_averaged_over_directions_N_per_m": 0.4, "outer_atoms_move_out_from_slab_middle_A": [{"Ge": 0.43, "Si": {"least": -0.58, "greatest": 0.38}}, {"Si": {"least": -0.56, "greatest": 0.44}, "Ge": 0.5}]}, "structure": {"cell": {"a": 7.762, "b": 8.677, "c": 11.642, "alpha": 107.35, "beta": 90.01, "gamma": 116.57}, "sites": [["Ge", "1a", 0, 0, 0], ["Ge", "1a", 0.0375, 0.5658, 0.1286], ["Ge", "1a", 0.309, 0.1231, 0.747], ["Ge", "1a", 0.4374, 0.3738, 0.2505], ["Ge", "1a", 0.5945, 0.1821, 0.875], ["Ge", "1a", 0.6874, 0.8759, 0.2529], ["Ge", "1a", 0.7506, 0.5036, 0], ["Si", "1a", 0.0639, 0.6243, 0.7502], ["Si", "1a", 0.0932, 0.19, 0.8745], ["Si", "1a", 0.1254, 0.2509, 0.5012], ["Si", "1a", 0.1536, 0.8068, 0.6235], ["Si", "1a", 0.1919, 0.8805, 0.2548], ["Si", "1a", 0.2166, 0.4372, 0.377], ["Si", "1a", 0.2522, 0.4998, 0.9981], ["Si", "1a", 0.2821, 0.0585, 0.1259], ["Si", "1a", 0.3451, 0.687, 0.8748], ["Si", "1a", 0.3745, 0.7493, 0.5008], ["Si", "1a", 0.4083, 0.3161, 0.6234], ["Si", "1a", 0.4684, 0.9411, 0.38], ["Si", "1a", 0.499, 0.9956, 0.0025], ["Si", "1a", 0.5281, 0.5622, 0.1241], ["Si", "1a", 0.5626, 0.6259, 0.7488], ["Si", "1a", 0.6278, 0.2527, 0.5021], ["Si", "1a", 0.657, 0.8115, 0.6237], ["Si", "1a", 0.7219, 0.4376, 0.3766], ["Si", "1a", 0.7805, 0.0645, 0.1269], ["Si", "1a", 0.815, 0.1227, 0.7478], ["Si", "1a", 0.8432, 0.6866, 0.8707], ["Si", "1a", 0.8755, 0.748, 0.5001], ["Si", "1a", 0.9077, 0.3129, 0.6261], ["Si", "1a", 0.9374, 0.3735, 0.2525], ["Si", "1a", 0.9726, 0.9389, 0.3784]], "relaxed_in": "r²SCAN", "starting_structure": "a calculated one from the Open Quantum Materials Database", "slab": {"atoms": 192, "thickness_A": 19.0, "surface_cell": {"a": 13.99, "b": 15.52, "gamma": 73.9}}}, "ground_state": {"method": "r²SCAN", "program": "dft", "energy_above_hull_meV_per_atom": 6, "magnetic_order": "none"}, "notes_on_the_results": {"notes": ["The slab has no gap, because its faces have states of their own or charge passes between them. Moments or a larger reconstruction could open a gap and lower the energy.", "HSE06 was run on a mesh that is coarse for a slab with no gap, so its band edges are less sure.", "The remaining notes are on the crystal's structure and ground state.", "At its size, the gap in r²SCAN is typically 20 to 40% too narrow, by our tests, and can be under half the real one."]}, "run_times": {"this_property": ["The learned potential PET-OMat, first guess at the structure, which DFT may not use (32 atoms): 11 s on 4 vCPUs (AMD EPYC).", "The learned potential PET-OMat, screening and relaxations of candidate slabs, 4 runs: from 98 s (at most 128 atoms, 1 face) to 8.3 min (at most 128 atoms, 18 faces) on 16 vCPUs, summing to 15 min.", "r²SCAN single point, 26 runs: from 10 s (32 atoms, 6 k-points, cell with vacuum) to 7.0 min (192 atoms, 16 k-points, cell with vacuum) on 16 vCPUs (AMD EPYC), summing to 56 min.", "r²SCAN relaxation in a fixed cell, 10 runs (cell with vacuum): from 23 s (32 atoms, 9 k-points, 6 steps) to 18 min (192 atoms, 10 k-points, 14 steps) on 16 vCPUs (AMD EPYC), summing to 43 min.", "r²SCAN single point with band energies, 4 runs: from 20 s (32 atoms, 24 k-points, bands at 1 k-point) to 77 s (64 atoms, 16 k-points, bands at 20 k-points, cell with vacuum) on 16 vCPUs (AMD EPYC), summing to 3.2 min.", "HSE06 single point with band energies (32 atoms, 18 k-points, bands at 6 k-points): 47 s on 32 vCPUs (AMD EPYC).", "HSE06 single point, 4 runs (cell with vacuum): from 63 s (32 atoms, 6 k-points) to 12 min (128 atoms, 4 k-points) on 16 vCPUs (AMD EPYC), summing to 22 min.", "Together these used 37 vCPU-hours.", "These runs were for 4 cuts of its faces together."]}}